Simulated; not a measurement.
{"formula": "As2Te2Se", "space_group": "R-3m", "property": "dielectric response", "method": {"name": "r²SCAN perturbation theory for the field, and r²SCAN+rVV10 finite displacements for the vibrations, at 0 K", "program": "dft", "known_error": "In our tests against measurements, in r²SCAN, electronic permittivities of main-group and closed-shell compounds were typically 4% too high (65 crystals), and static ones over 40 were from 6 to 130% too high, the largest worst (8, mostly measured at room temperature)."}, "notes": ["In our tests on crystals that have gaps under 1.5 eV and no Pb or Bi, the electronic permittivity was up to 40% off.", "The indices and the reflectance, at normal incidence, hold well below the gap and above the vibrations, and the polarisability is by Clausius and Mossotti's relation. A single permittivity is a mean over directions, and the single index and the reflectance follow from the mean electronic permittivity. The principal indices are listed lowest first, and the birefringence is their spread.", "Tensors have x along a and y in the plane of a and b, and a Born tensor is that of the atom at its site's listed position, with a row for each direction of the field.", "The listed frequencies are harmonic, at Γ and transverse, with each degenerate set given once. Stability away from Γ wasn't calculated.", "The values leave out spin–orbit coupling.", "The remaining notes are on the crystal's structure and ground state.", "Without spin–orbit coupling, a narrow gap in r²SCAN+rVV10 of a compound of Sb, Te, Hg or Tl can be too wide as well as too narrow.", "With spin–orbit coupling a gap in r²SCAN+rVV10 is usually too narrow, so it needn't be nearer the real one than the gap without."], "caution": "Some of these results are doubtful; see the notes after them.", "structure": {"cell": {"a": 3.954, "c": 29.546}, "sites": [["As", "6c", 0, 0, 0.3898], ["Te", "6c", 0, 0, 0.2221], ["Se", "3a", 0, 0, 0]], "relaxed_in": "r²SCAN+rVV10", "starting_structure": "a calculated one, made by putting other elements into a structure from the Materials Project or the Crystallography Open Database and relaxing it with the learned potential PET-OMat"}, "values": {"static_permittivity": 219, "electronic_permittivity": 34.0, "ionic_permittivity": 185, "refractive_index": 5.83, "principal_refractive_indices": [4.365, 6.435, 6.435], "birefringence": 2.07, "reflectance_below_the_gap": 0.5, "electronic_polarisability_Å3_per_formula_unit": 29.2, "static_permittivity_tensor": [[317, 0, 0], [0, 317, 0], [0, 0, 22.8]], "electronic_permittivity_tensor": [[41.4, 0, 0], [0, 41.4, 0], [0, 0, 19.0]], "born_charges_e": [{"site": "As", "mean": 6.36, "tensor": [[8.33, 0, 0], [0, 8.33, 0], [0, 0, 2.42]]}, {"site": "Te", "mean": -3.17, "tensor": [[-4.43, 0, 0], [0, -4.43, 0], [0, 0, -0.67]]}, {"site": "Se", "mean": -6.37, "tensor": [[-7.8, 0, 0], [0, -7.8, 0], [0, 0, -3.51]]}], "infrared_active_frequencies_cm-1": [63, 133, 146, 198], "permittivity_that_each_adds": [183, 0.04, 0.58, 0.69], "other_optical_frequencies_cm-1": [51, 81, 141, 224], "highest_polar_longitudinal_frequency_cm-1": 209}, "measured": ["Measured on As6Se3Te6 (amorphous): static permittivity 20."], "ground_state": {"method": "r²SCAN+rVV10", "program": "dft", "energy_above_hull_meV_per_atom": 1, "magnetic_order": "none"}, "notes_on_the_results": {"notes": ["The least direct gap is only 0.66 eV in r²SCAN, whose gaps are usually too narrow, so the electronic permittivity and the figures that follow from it may be too large. In our tests r²SCAN's ε∞ was 7% above measurement in GaAs, but 29% in Cu₂O, whose band edge has d states.", "Of the 185 that the ions add to the mean permittivity, 183 comes from the vibration at 63 cm⁻¹ (kinetic energy 64% As, 24% Se and 12% Te). The polar vibrations' mean frequency, weighted by what each adds and taken over inverse squares, is 63 cm⁻¹.", "The lowest optical vibration's kinetic energy is 54% Te and 46% As, and the highest one's 74% As and 26% Te.", "The structure's symmetry forbids piezoelectricity."]}, "run_times": {"this_property": ["r²SCAN+rVV10 finite-difference Γ-point phonons with their ground state, 2 runs (5 atoms): 91 s (392 k-points) and 2.1 min (1,250 k-points) on 16 vCPUs.", "r²SCAN DFPT permittivity and Born charges with their ground state (5 atoms, 392 k-points, 2,592-point k-mesh for the field's response in a reduced basis): 9.1 min on 16 vCPUs (AMD EPYC).", "Together these used 3.4 vCPU-hours."]}}